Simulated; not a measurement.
{"formula": "NiMn2O6", "space_group": "C2/m", "property": "magnetic ordering temperature, exchange couplings and magnons", "method": {"name": "r²SCAN+U+rVV10 (U = 2.4 eV on Ni and 1.7 eV on Mn) fit to collinear orders' energies, with a classical Monte Carlo", "program": "The DFT code and UppASD 6.0.2", "known_error": "On oxides and fluorides with a U it was mostly too low, and came within a quarter of the measured ordering temperature for 7 of 9 in our first test but only 1 of 11 in a second, where it gave 0.1 to 2 times the measured one, and it was far too high for a ferromagnetic iodide."}, "notes": ["These values belong to the calculated collinear order, which may well not be the real one, and another order would have others.", "The couplings are from the energies of collinear orders, with the relaxed crystal held. 80 runs were made, in cells of up to 72 atoms. The k-meshes have 12 to 36 points.", "The model leaves out anisotropy, which can hold a collinear order against a small gain.", "The Curie–Weiss temperature is much rougher than an ordering temperature, and can have the wrong sign where couplings compete.", "A coupling's neighbours are the number of such pairs that an atom of its first site has, on average.", "With the same couplings, quantum spins S would have mean-field and Curie–Weiss temperatures (S + 1)/S times as large as these classical ones.", "With a U the couplings and magnons may still be too strong. Classical spins order too low, which can hide that in the temperature.", "An element's sites are numbered as they come in the structure.", "The remaining notes are on the crystal's structure and ground state.", "In our tests on oxides, the gap in r²SCAN with a U missed measured ones by 0.5 eV on average, and was about as often too wide as too narrow.", "r²SCAN+U+rVV10 can choose the wrong magnetic order, or give one to a crystal that really has none."], "caution": "Some of these results are doubtful; see the notes after them.", "structure": {"cell": {"a": 4.906, "b": 8.498, "c": 8.946, "beta": 100.5}, "sites": [["Ni", "2a", 0, 0, 0], ["Ni", "2d", 0, 0.5, 0.5], ["Mn", "4g", 0, 0.3334, 0], ["Mn", "4h", 0, 0.1666, 0.5], ["O", "4i", 0.1355, 0, 0.3925], ["O", "4i", 0.2925, 0, 0.8923], ["O", "8j", 0.1285, 0.3357, 0.3922], ["O", "8j", 0.1999, 0.1644, 0.1077]], "relaxed_in": "r²SCAN+U+rVV10 (U = 2.4 eV on Ni and 1.7 eV on Mn)", "starting_structure": "a calculated one from the Alexandria database"}, "values": {"curie_temperature_K": null, "mean_field_temperature_K": null, "curie_weiss_temperature_K": 41, "model_keeps_the_order": false, "magnon_bandwidth_meV": null, "mean_spins_with_what_they_induce_μB": {"Mn1": 3.0, "Mn2": 3.0}, "chief_couplings": [{"pair": "Mn1–Mn1", "distance_Å": 2.83, "neighbours": 1, "J_meV": 3.21}, {"pair": "Mn1–Mn1", "distance_Å": 2.83, "neighbours": 1, "J_meV": 3.13}, {"pair": "Mn1–Mn1", "distance_Å": 2.83, "neighbours": 1, "J_meV": 3.0}, {"pair": "Mn1–Mn1", "distance_Å": 4.91, "neighbours": 2, "J_meV": 0.9}, {"pair": "Mn1–Mn1", "distance_Å": 4.91, "neighbours": 2, "J_meV": 0.89}, {"pair": "Mn1–Mn1", "distance_Å": 4.91, "neighbours": 2, "J_meV": 0.88}, {"pair": "Mn1–Mn1", "distance_Å": 5.67, "neighbours": 1, "J_meV": -3.93}, {"pair": "Mn1–Mn1", "distance_Å": 5.67, "neighbours": 1, "J_meV": -1.98}, {"pair": "Mn1–Mn1", "distance_Å": 7.49, "neighbours": 1, "J_meV": 0.09}, {"pair": "Mn1–Mn1", "distance_Å": 7.49, "neighbours": 1, "J_meV": 0.06}, {"pair": "Mn2–Mn2", "distance_Å": 2.83, "neighbours": 1, "J_meV": 3.18}, {"pair": "Mn2–Mn2", "distance_Å": 2.83, "neighbours": 1, "J_meV": 3.0}, {"pair": "Mn2–Mn2", "distance_Å": 2.83, "neighbours": 1, "J_meV": 2.92}, {"pair": "Mn2–Mn2", "distance_Å": 4.91, "neighbours": 2, "J_meV": 0.93}, {"pair": "Mn2–Mn2", "distance_Å": 4.91, "neighbours": 2, "J_meV": 0.9}, {"pair": "Mn2–Mn2", "distance_Å": 4.91, "neighbours": 2, "J_meV": 0.88}, {"pair": "Mn2–Mn2", "distance_Å": 5.66, "neighbours": 1, "J_meV": -3.86}, {"pair": "Mn2–Mn2", "distance_Å": 5.66, "neighbours": 1, "J_meV": -1.96}, {"pair": "Mn2–Mn2", "distance_Å": 7.49, "neighbours": 1, "J_meV": 0.09}, {"pair": "Mn2–Mn2", "distance_Å": 7.49, "neighbours": 1, "J_meV": 0.06}, {"pair": "Mn1–Mn2", "distance_Å": 4.69, "neighbours": 3, "J_meV": 0.19}, {"pair": "Mn1–Mn2", "distance_Å": 4.69, "neighbours": 1, "J_meV": 0.18}, {"pair": "Mn1–Mn2", "distance_Å": 5.48, "neighbours": 1, "J_meV": 0.1}, {"pair": "Mn1–Mn2", "distance_Å": 5.48, "neighbours": 3, "J_meV": 0.09}, {"pair": "Mn1–Mn2", "distance_Å": 6.17, "neighbours": 1, "J_meV": 0.08}, {"pair": "Mn1–Mn2", "distance_Å": 6.17, "neighbours": 1, "J_meV": 0.07}, {"pair": "Mn1–Mn2", "distance_Å": 6.17, "neighbours": 3, "J_meV": 0.06}, {"pair": "Mn1–Mn2", "distance_Å": 6.17, "neighbours": 1, "J_meV": 0.05}, {"pair": "Mn1–Mn2", "distance_Å": 6.17, "neighbours": 2, "J_meV": 0.04}, {"pair": "Mn1–Mn2", "distance_Å": 7.36, "neighbours": 1, "J_meV": 0.03}, {"pair": "Mn1–Mn2", "distance_Å": 7.36, "neighbours": 1, "J_meV": 0.02}]}, "ground_state": {"method": "r²SCAN+U+rVV10", "program": "dft", "energy_above_hull_meV_per_atom": 146, "magnetic_order": "ferromagnetic", "kind_of_order_is_decided_in_this_method": false}, "notes_on_the_results": {"notes": ["They are fitted to E = −Σ J e·e over pairs of unit vectors, so a positive J favours parallel spins. There are 43 couplings, out to 7.5 Å, which take in those of longer bonds. Of the couplings, 5 are too small to tell from none, and taken as none. The fit has no separate term for 11 bonds within that reach, the shortest at 5.67 Å, so their couplings are either missing or taken in by others. The fit misses the energies by 0.03 meV per spin, where those energies span 11 meV per spin.", "All of one atom's couplings add up to: Mn1 +10.5, Mn2 +10.5 meV.", "Cooled in UppASD, the model ends in a spiral with a period of about 20 Å, 0.58 meV per spin below this order. That gain is 10.0% of the cooled state's energy. In that state the Mn1–Mn1 pairs at 5.67 Å that are parallel in this order have a mean cosine of +0.09, and the Mn2–Mn2 pairs at 5.66 Å that are parallel in this order have a mean cosine of +0.09.", "In a classical Monte Carlo (UppASD) the cooled state orders at 22 K, against 45 K in mean field. Since that state isn't the collinear order that was calculated, neither of its temperatures is given as a value.", "The remaining notes are on the crystal's structure and ground state.", "The crystal's relaxation began in space group Cmce with 18 atoms in the primitive cell, and didn't keep that symmetry.", "Another structure of this formula, one built by analogy with a form of NiV₂O₆, in space group P-1, lies 25 meV per atom below the crystal."]}, "run_times": {"this_property": ["r²SCAN+U+rVV10 single point, 80 runs (spin-polarised): from 16 s (36 atoms, 36 k-points) to 69 s (72 atoms, 20 k-points) on 16 vCPUs, summing to 50 min.", "UppASD, classical Heisenberg Monte Carlo temperature scan with the model's ground state (8 spins and 124 couplings per cell, supercells of some thousands of spins): 73 s on 16 vCPUs (Intel Xeon).", "Together these used 14 vCPU-hours."]}}